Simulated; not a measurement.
{"formula": "YZnF5", "space_group": "C2/c", "property": "lattice thermal conductivity", "of": {"temperature_K": 300}, "method": {"name": "the phonons' Boltzmann equation with three-phonon, four-phonon and isotope scattering, and wave-like tunnelling between branches, on forces from r²SCAN", "program": "The DFT code, phono3py 4.13 and FourPhonon 1.3, with our own scripts for the force constants", "known_error": "In our test of r²SCAN near 300 K on 7 crystals with such strongly damped phonons, it was typically a factor of 1.4 from the measured value, and mostly too low."}, "notes": ["The crystal is taken as perfectly ordered, and any mixing of its elements on one kind of site, as in a solid solution, would usually lower the conductivity, and greatly if their masses differ widely.", "The conductivity is a mean over directions, for the perfect lattice as it is at 0 K, whether or not that survives to this temperature.", "The force constants were fitted to the forces in 100 randomly displaced supercells, with Born charges found by perturbation theory with r²SCAN.", "The strongest bonds set the cubic forces' share, which says little of a loosely held atom.", "The carriers' medians are weighted by the heat that each mode carries, and that of the free path needn't be the product of the other two. These medians follow whichever modes still carry the heat, so more scattering can raise them.", "Branches are counted from the lowest at each wavevector.", "The phonons' mesh has 490 wavevectors, and a listed mode's share of the heat is that of all its equivalent wavevectors together. The modes nearest Γ also stand for the longer waves that the mesh misses, so their shares, and those of the lowest frequencies, depend on the mesh. The four-phonon rates are sampled at random, so the lifetime and share of a mode that is scattered mostly that way can be far off.", "Tunnelling between branches is in the conductivity, and is left out of the shares of the heat and of the medians.", "An element's sites are numbered in the order in which the structure lists them.", "Wavevectors q are in the reciprocal axes of the conventional cell.", "The remaining notes are on the crystal's structure and ground state.", "The gap of a halide in r²SCAN is typically 25 to 35% too narrow, by our tests."], "caution": "Some of these results are doubtful; see the notes after them.", "values": {"conductivity_W_per_m_K": 2.8, "conductivity_by_axis_W_per_m_K": {"a": 3.6, "b": 2.0, "c": 2.6}, "principal_conductivities_W_per_m_K": [2.0, 2.6, 3.7], "isotopically_pure_conductivity_W_per_m_K": 2.8, "conductivity_in_100_nm_grains_W_per_m_K": 2.5, "conductivity_by_axis_within_one_100_nm_grain_W_per_m_K": {"a": 3.3, "b": 1.8, "c": 2.3}, "frequency_below_which_heat_is_carried_in_100_nm_grains_cm-1": {"50%": 76, "90%": 289}, "percent_of_heat_by_the_lowest_three_branches_in_100_nm_grains": 51, "lattice_thermal_diffusivity_mm2_per_s": 1.1, "isochoric_heat_capacity_MJ_per_m3_K": 2.48, "heat_carriers": {"median_free_path_nm": 4.9, "median_speed_km_per_s": 2.8, "median_lifetime_ps": 1.6, "percent_of_heat_capacity_that_carries_half_the_heat": 1.9}, "frequency_below_which_heat_is_carried_cm-1": {"50%": 69, "90%": 265}, "percent_of_heat_by_frequency_cm-1": {"0 to 50": 35, "50 to 100": 33, "100 to 150": 9, "150 to 200": 7, "200 to 250": 5, "250 to 300": 3, "300 to 350": 1, "350 to 400": 2, "400 to 450": 2, "over 450": 4}, "percent_of_heat_by_branch": {"1": 22, "2": 19, "3": 15, "4": 4, "5": 4, "6": 2, "7 to 42": 32}, "modes_that_carry_the_most_heat": [{"branch": 2, "at": "q = (0, 0, 1/7)", "equivalent_wavevectors": 2, "frequency_cm-1": 26, "speed_km_per_s": 6.6, "lifetime_ps": 8.0, "percent_of_heat": 2.5}, {"branch": 3, "at": "q = (0, 0, 1/7)", "equivalent_wavevectors": 2, "frequency_cm-1": 40, "speed_km_per_s": 5.8, "lifetime_ps": 9.0, "percent_of_heat": 2.1}, {"branch": 1, "at": "q = (0, 0, 1/7)", "equivalent_wavevectors": 2, "frequency_cm-1": 21, "speed_km_per_s": 3.1, "lifetime_ps": 30, "percent_of_heat": 2.1}, {"branch": 2, "at": "q = (1/5, 0, −1/7)", "equivalent_wavevectors": 2, "frequency_cm-1": 38, "speed_km_per_s": 4.7, "lifetime_ps": 10, "percent_of_heat": 1.8}, {"branch": 1, "at": "q = (1/5, 1/7, −2/7)", "equivalent_wavevectors": 4, "frequency_cm-1": 34, "speed_km_per_s": 4.6, "lifetime_ps": 6.8, "percent_of_heat": 1.5}, {"branch": 2, "at": "q = (0, 1/7, 0)", "equivalent_wavevectors": 2, "frequency_cm-1": 22, "speed_km_per_s": 3.0, "lifetime_ps": 21, "percent_of_heat": 1.5}, {"branch": 2, "at": "q = (0, 1/7, 1/7)", "equivalent_wavevectors": 4, "frequency_cm-1": 30, "speed_km_per_s": 5.6, "lifetime_ps": 3.5, "percent_of_heat": 1.4}, {"branch": 2, "at": "q = (1/5, 1/7, −1/7)", "equivalent_wavevectors": 4, "frequency_cm-1": 45, "speed_km_per_s": 5.9, "lifetime_ps": 3.1, "percent_of_heat": 1.4}], "heat_capacity_weighted_anharmonic_linewidth_percent_of_frequency": 6.6, "cubic_forces_at_classical_thermal_displacements_percent_of_harmonic": 21, "four_phonon_percent_of_heat_carrying_phonons_scattering": 26, "tunnelling_percent_of_conductivity": 28}, "structure": {"cell": {"a": 8.953, "b": 6.641, "c": 7.505, "beta": 114.47}, "sites": [["Y", "4e", 0, 0.4451, 0.25], ["Zn", "4a", 0, 0, 0], ["F", "4e", 0, 0.1073, 0.25], ["F", "8f", 0.0108, 0.3134, 0.9648], ["F", "8f", 0.2391, 0.0275, 0.6247]], "relaxed_in": "r²SCAN", "starting_structure": "a calculated one from the Alexandria database"}, "ground_state": {"method": "r²SCAN", "program": "dft", "energy_above_hull_meV_per_atom": 65, "magnetic_order": "none"}, "notes_on_the_results": {"notes": ["The direction of the lowest principal value lies along b.", "The conductivity would be 37% higher without four-phonon scattering, and 1% lower in the relaxation-time approximation.", "Our own correction for the longest sound waves, which phono3py's mesh samples poorly, gives 7% of the conductivity.", "The grains' walls are taken to scatter every phonon. The conductivity in grains includes 0.77 W/(m K) of tunnelling, which was calculated again with the walls' scattering added to the modes' widths. The values by axis within one grain include tunnelling.", "Tunnelling isn't calculated again for the mean values without four-phonon scattering and with one isotope of each element, but is held at 0.77 W/(m K).", "By the fitted force constants, the lowest optical mode at Γ is 44 cm⁻¹, with 100% of its kinetic energy on F (55% on F3 and 38% on F2); and the lowest mode of the waves that double the cell, at q = (1/2, 1/2, 0), is 30 cm⁻¹, with 100% of its kinetic energy on F (55% on F3 and 29% on F1). Under 40 cm⁻¹ the fit can be off by tens of cm⁻¹, and can hide a weak instability. A mode can be low because its atoms are heavy, so these shares needn't show which atom is held most loosely.", "At 300 K its phonons are strongly damped. Heat then also shifts their frequencies, which is left out, and can change the value by a third or more.", "A separate calculation of its harmonic spectrum, by frozen waves, found no imaginary mode at its own wavevectors."]}, "run_times": {"this_property": ["Drawing of randomly displaced supercells: 2 s on 4 vCPUs (AMD EPYC).", "r²SCAN single point, 28 runs: from 9 s (42 atoms, 4 k-points) to 27 s (42 atoms, 2×2×2 k-mesh) on 4 vCPUs, summing to 7.7 min.", "r²SCAN single point, 76 runs: from 6 s (70 atoms, 4 k-points) to 16 s (70 atoms, 12 k-points) on 16 vCPUs, summing to 12 min.", "r²SCAN DFPT permittivity and Born charges with their ground state (14 atoms, 48 k-points, further k-points of its own for the field's response): 12 s on 16 vCPUs (AMD EPYC).", "phono3py and FourPhonon, phonon Boltzmann transport with three-phonon scattering and randomly sampled four-phonon processes, after a fit of force constants to given forces (14 atoms, 490 three-phonon q-points): 5.4 min on 16 vCPUs (AMD EPYC).", "Together these used 5.2 vCPU-hours."]}}